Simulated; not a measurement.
{"formula": "BaNiF6", "space_group": "R-3m", "property": "phonon spectrum", "method": {"name": "harmonic phonons by finite displacements in r²SCAN+U", "program": "Our DFT code for the forces and phonopy 4.13 for the interpolation, with our own scripts for the force constants and sums", "known_error": "In our tests of r²SCAN, 11 of 136 crystals with a measured structure had an imaginary mode, and in 7 crystals whose lowest mode was at 20i to 73i cm⁻¹, VASP's lay within 9 cm⁻¹ of it."}, "notes": ["The force constants are from frozen waves at 6 distinct wavevectors, on a superlattice that is at least 12 Å across.", "The LO–TO splitting is from Born charges and ε∞ found by perturbation theory in our DFT code with r²SCAN+U.", "The optical frequencies at Γ are without the shift of the longitudinal modes.", "The zone's boundary is listed only where a wave doubles the cell.", "The dispersion's lines are in the reciprocal axes of the conventional cell, and run from Γ up to the wave that doubles the primitive cell. A point with * is interpolated, which is least sure for the lowest branches, and can make a real mode imaginary. At ζ = 0 the longitudinal modes have their shift for that direction.", "A negative frequency is an imaginary one.", "Wavevectors q are in the reciprocal axes of the conventional cell. After ≡ comes the shortest equivalent one.", "The remaining notes are on the crystal's structure and ground state.", "In a compound of low-spin Fe, Co or Ni without moments, the gap in r²SCAN+U can be too wide as well as too narrow."], "caution": "Some of these results are doubtful; see the notes after them.", "structure": {"cell": {"a": 7.32, "c": 6.966}, "sites": [["Ba", "3a", 0, 0, 0], ["Ni", "3b", 0, 0, 0.5], ["F", "18h", 0.1126, 0.8874, 0.6518]], "relaxed_in": "r²SCAN+U (U = 2.4 eV on Ni)", "starting_structure": "a calculated one from the Materials Project"}, "values": {"has_imaginary_modes": true, "most_imaginary_frequency_cm-1": -44, "most_imaginary_at": "Γ", "highest_frequency_cm-1": 689, "optical_frequencies_at_gamma_cm-1": [-44, 99, 99, 139, 139, 139, 260, 275, 275, 307, 307, 315, 329, 329, 372, 534, 534, 591, 630, 634, 634], "highest_longitudinal_frequency_at_gamma_cm-1": 687, "frequencies_at_zone_boundary_cm-1": {"q = (0, 1/2, 1)": [52, 69, 91, 94, 106, 119, 129, 136, 141, 227, 271, 271, 284, 308, 328, 329, 344, 382, 526, 543, 586, 626, 651, 661], "q = (1/2, 0, 1/2)": [55, 72, 72, 81, 101, 118, 135, 140, 142, 242, 276, 279, 290, 311, 314, 332, 339, 384, 529, 529, 587, 633, 640, 689], "q = (0, 0, 3/2) ≡ (0, 1, 1/2)": [98, 98, 106, 112, 112, 113, 123, 123, 142, 211, 271, 271, 287, 287, 317, 335, 335, 400, 539, 539, 585, 632, 632, 649]}, "dispersion_cm-1": {"(ζ, 0, 0)": {"ζ = 0": [-44, 0, 0, 0, 99, 139, 139, 139, 155, 260, 275, 277, 307, 307, 315, 329, 329, 372, 534, 534, 591, 630, 634, 685], "ζ = 3/8*": [34, 43, 60, 77, 91, 121, 141, 141, 144, 247, 273, 274, 297, 305, 320, 333, 336, 377, 529, 534, 588, 632, 639, 676], "ζ = 3/4*": [53, 75, 89, 92, 107, 116, 124, 139, 142, 230, 271, 272, 290, 300, 327, 335, 339, 384, 528, 532, 585, 635, 653, 660], "ζ = 9/8*": [55, 80, 84, 98, 109, 113, 131, 135, 141, 229, 271, 271, 290, 297, 328, 335, 339, 385, 527, 532, 585, 639, 651, 660], "ζ = 3/2": [52, 69, 91, 94, 106, 119, 129, 136, 141, 227, 271, 271, 284, 308, 328, 329, 344, 382, 526, 543, 586, 626, 651, 661]}, "(ζ, ζ, 0)": {"ζ = 0": [-44, 0, 0, 0, 99, 139, 139, 139, 155, 260, 275, 277, 307, 307, 315, 329, 329, 372, 534, 534, 591, 630, 634, 685], "ζ = 1/6*": [27, 32, 40, 63, 94, 128, 135, 142, 150, 252, 275, 275, 299, 306, 318, 331, 335, 375, 529, 535, 589, 632, 636, 680], "ζ = 1/4*": [38, 46, 71, 87, 91, 119, 130, 143, 146, 243, 273, 273, 293, 307, 322, 331, 339, 378, 526, 537, 587, 630, 641, 674], "ζ = 1/3*": [46, 57, 90, 93, 98, 115, 124, 142, 143, 235, 272, 272, 288, 308, 325, 330, 342, 380, 525, 540, 586, 628, 646, 668], "ζ = 1/2": [52, 69, 91, 94, 106, 119, 129, 136, 141, 227, 271, 271, 284, 308, 328, 329, 344, 382, 526, 543, 586, 626, 651, 661]}, "(0, 0, ζ)": {"ζ = 0": [-44, 0, 0, 0, 99, 99, 139, 139, 196, 260, 275, 275, 307, 307, 315, 329, 329, 373, 534, 534, 591, 634, 634, 687], "ζ = 3/8*": [22, 34, 34, 87, 102, 102, 138, 138, 165, 255, 278, 278, 303, 303, 312, 332, 332, 379, 529, 529, 594, 645, 645, 683], "ζ = 3/4": [62, 62, 82, 93, 105, 105, 135, 135, 137, 242, 275, 275, 297, 297, 323, 337, 337, 383, 527, 527, 586, 650, 650, 674], "ζ = 9/8*": [59, 89, 89, 106, 106, 123, 132, 132, 137, 223, 270, 270, 291, 291, 326, 337, 337, 390, 531, 531, 586, 641, 641, 656], "ζ = 3/2": [98, 98, 106, 112, 112, 113, 123, 123, 142, 211, 271, 271, 287, 287, 317, 335, 335, 400, 539, 539, 585, 632, 632, 649]}}, "density_of_states": {"bin_width_cm-1": 40, "percent_of_modes": [1, 8, 15, 13, 0, 3, 10, 11, 10, 4, 0, 0, 0, 8, 4, 5, 7, 1], "percent_imaginary": 0.1}, "mean_frequency_cm-1": null, "zero_point_energy_meV_per_atom": null, "vibrational_entropy_J_per_K_mol_atoms": null, "isochoric_heat_capacity_J_per_K_mol_atoms": null}, "ground_state": {"method": "r²SCAN+U", "program": "our DFT code", "energy_above_hull_meV_per_atom": 0, "magnetic_order": "none"}, "notes_on_the_results": {"notes": ["There are imaginary modes at 1 of the 6 wavevectors that were calculated. The lowest calculated mode is 44i cm⁻¹ at Γ. It has 100% of its kinetic energy on F, and moves the atoms mostly perpendicular to c. F moves furthest. So the crystal would distort at 0 K, unless zero-point motion prevents it. Heat can make such a structure stable, which harmonic phonons can't show.", "The sums over the modes don't count as values, since they need every mode to be real. With every imaginary mode, which is 0.1% of all, taken as a real one of the same size, the sums over the zone give a mean frequency of 303 cm⁻¹, a zero-point energy of 56.4 meV per atom, and at 298 K an entropy of 24.7 and a heat capacity of 20.2 J/(K·mol of atoms). The lowest gap in the spectrum runs from 196 to 211 cm⁻¹.", "The remaining notes are on the crystal's structure and ground state.", "Learned potentials relaxed some other structures of this formula and put them higher, and DFT didn't calculate them, so one may still be lower."]}, "run_times": {"this_property": ["Our DFT code, r²SCAN+U single point (8 atoms, 432 k-points): 15 s on 4 vCPUs (AMD EPYC).", "Our DFT code, r²SCAN+U single point, 38 runs: from 10 s (8 atoms, 432 k-points) to 53 s (32 atoms, 108 k-points) on 16 vCPUs (AMD EPYC), summing to 16 min.", "Our DFT code, r²SCAN+U DFPT permittivity and Born charges with their ground state (8 atoms, 175 k-points, 384-point k-mesh for the field's response in a reduced basis, 1,440-point k-mesh for the sum of the electric susceptibility): 1.8 min on 16 vCPUs (AMD EPYC).", "phonopy, phonon spectrum and thermal properties from given force constants (8 atoms): 3 s on 4 vCPUs (AMD EPYC).", "phonopy, phonon density of states from given force constants (8 atoms): 2 s on 4 vCPUs (AMD EPYC).", "phonopy, phonon dispersion from given force constants (8 atoms): 2 s on 4 vCPUs (AMD EPYC).", "Together these used 4.7 vCPU-hours."]}}